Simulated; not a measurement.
{"formula": "Sr3NiFe2O9", "space_group": "P-3m1", "property": "electric field gradients and quadrupole couplings", "method": {"name": "r²SCAN+U (U = 2.4 eV on Ni and 2.5 eV on Fe)", "program": "our DFT code", "known_error": "In our tests on 74 crystals, none a known magnet or with a U, 83 quadrupole couplings lay typically 10% from the measured ones, but small ones can be far off, and in four salts with nearly degenerate d orbitals Fe's Mössbauer splittings were mostly 1.6 to 3 times too large."}, "notes": ["The gradients are for atoms at rest. Vzz is the tensor's principal value of largest size. A coupling is the size of eQVzz/h, for the isotope's tabulated quadrupole moment Q (Stone, IAEA, INDC(NDS)-0833, 2021). A site's number counts its element's sites in the structure's order.", "The gradient at Ni is less sure than the known error says. In our repeats of gradients over 0.3 × 10²¹ V/m² that passed our other checks, our DFT code's and VASP's sizes differed by over a quarter at 17 of 48 sites of Ni and 12 of 44 of Ir, against 4% of all others.", "The gradients are those of the magnetic state, whose order, uneven filling of the orbitals or slight distortion can give a site a gradient or an asymmetry that the structure's symmetry forbids. Where it makes a site's atoms differ, the largest is given. An NQR line leaves out the hyperfine field of that order, which would split it.", "The remaining notes are on the crystal's structure and ground state.", "r²SCAN+U can choose the wrong magnetic order, or give one to a crystal that really has none."], "caution": "Some of these results are doubtful; see the notes after them.", "values": {"sites": {"Sr1": {"Vzz_1e21_V_per_m2": -0.38, "asymmetry": 0.0, "isotope": "87Sr", "quadrupole_coupling_size_MHz": 2.8, "highest_NQR_line_MHz": 0.466}, "Sr2": {"Vzz_1e21_V_per_m2": 0.32, "asymmetry": 0.0, "isotope": "87Sr", "quadrupole_coupling_size_MHz": 2.36, "highest_NQR_line_MHz": 0.393}, "Ni": {"Vzz_1e21_V_per_m2": 0.14, "asymmetry": 0.0, "isotope": "61Ni", "quadrupole_coupling_size_MHz": 0.56, "highest_NQR_line_MHz": 0.28}, "Fe": {"Vzz_1e21_V_per_m2": 0.0}, "O1": {"Vzz_1e21_V_per_m2": 13.4, "asymmetry": 0.01, "Vzz_axis": "towards a neighbouring Fe", "isotope": "17O", "quadrupole_coupling_size_MHz": 8.32, "highest_NQR_line_MHz": 2.5}, "O2": {"Vzz_1e21_V_per_m2": 15.1, "asymmetry": 0.0, "Vzz_axis": "along its bonds to Fe and Ni", "isotope": "17O", "quadrupole_coupling_size_MHz": 9.33, "highest_NQR_line_MHz": 2.8}}}, "structure": {"cell": {"a": 5.413, "c": 6.642}, "sites": [["Sr", "1a", 0, 0, 0], ["Sr", "2d", "1/3", "2/3", 0.3346], ["Ni", "1b", 0, 0, 0.5], ["Fe", "2d", "1/3", "2/3", 0.8299], ["O", "3e", 0.5, 0, 0], ["O", "6i", 0.1694, 0.8306, 0.6711]], "relaxed_in": "r²SCAN+U (U = 2.4 eV on Ni and 2.5 eV on Fe)", "starting_structure": "a calculated one from the Alexandria database"}, "ground_state": {"method": "r²SCAN+U", "program": "our DFT code", "energy_above_hull_meV_per_atom": 34, "magnetic_order": "ferromagnetic"}, "notes_on_the_results": {"notes": ["By Löwdin's projections, O1's p orbital along the axis of Vzz holds 1.46 electrons, and the two across it 1.75 each on average; O2's p orbital along the axis of Vzz holds 1.43 electrons, and the two across it 1.76 each on average. These counts move charge from anions to cations, so they compare only between sites with like neighbours, and to about 0.03 electron. In our tests such counts followed large changes of a gradient, but not always those of about 10%.", "At Fe, Vzz is under 0.005 in size, and is counted as zero.", "At Sr1, Sr2 and Ni, a coarser mesh of k-points may change the gradient by up to a quarter, or by 0.04 × 10²¹ V/m² where it is small.", "The remaining notes are on the crystal's structure and ground state.", "The electrons with a U may settle in several states, and this is the lowest that a search found in this cell.", "The crystal comes out as a metal with its U, which suits insulators: a U favours moments, and an order of charges or orbitals that would open a gap can be missed."]}, "run_times": {"this_property": ["Our DFT code, r²SCAN+U single point with electric field gradients, 2 runs (15 atoms, spin-polarised): 21 s (486 k-points) and 41 s (1,152 k-points) on 16 vCPUs (AMD EPYC).", "Our DFT code, r²SCAN+U single point (15 atoms, 486 k-points, spin-polarised): 25 s on 16 vCPUs (AMD EPYC).", "Together these used 23 vCPU-minutes."]}}